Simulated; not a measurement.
{"formula": "NiAl", "space_group": "Pm-3m", "property": "orbital make-up of the electronic states", "method": {"name": "r²SCAN, with Löwdin's projections of the states", "program": "our DFT code", "known_error": "In our tests on 61 crystals, our DFT code and VASP agreed within 0.05 eV on a centre and 1 point on a share nine times in ten, but another choice of orbitals often changes a share by 10 to 60% of itself, and typically moves a centre by 0.1 eV, or by 0.3 for an early metal's d and 0.7 for a metal's p."}, "notes": ["Our DFT code projects the states on free atoms' orbitals, made orthogonal by Löwdin's method, and our own script averages over energy, so counts and shares are approximate.", "A shell's centre is the mean energy of the middle 80% of its filled states, over all its element's atoms, and its marks are the means around their 10% and 90% points. Its count includes its share of the bonds, so a formally empty shell has one too.", "Energies are from the Fermi level, and states are counted down to −12 eV, or −17 for Al 3p. A shell may have gaps between its marks, so its centre is a mean and needn't be a level. Weight in a distant band can pull a mark far out, and the centre too.", "Densities of states are of both spins, and are converged to about 5%, except beside narrow peaks and in dips. Those at the Fermi level are averaged over about 0.1 eV, so beside a steep edge they take in its tail.", "The rest of the states lies in shells that aren't named, such as most elements' outer s, or in no orbital, as between the atoms. Most metals' empty p shells aren't projected on, so their neighbours' counts and shares take in part of that weight."], "caution": "The crystal's structure or ground state is in some doubt; see the notes after the results.", "values": {"filled_shells": {"Ni 3d": {"electrons_per_atom": 9.0, "centre_eV": -2.41, "lower_mark_eV": -4.1, "upper_mark_eV": -1.1}, "Al 3p": {"electrons_per_atom": 2.4, "centre_eV": -4.59, "lower_mark_eV": -8.5, "upper_mark_eV": -1.3}}, "states_at_the_fermi_level_per_eV_per_atom": 0.4, "mean_states_per_eV_per_atom_in_ranges_from_the_fermi_level": {"−1.5 to 0 eV": 0.48, "−0.3 to 0 eV": 0.47, "0 to 0.3 eV": 0.36, "0 to 1.5 eV": 0.25}, "shares_at_the_fermi_level_percent": {"Ni 3d": 57, "Al 3p": 30, "the rest": 13}, "states_at_the_fermi_level_per_eV_per_atom_of_its_element": {"Ni 3d": 0.46, "Al 3p": 0.24}}, "structure": {"cell": {"a": 2.863}, "sites": [["Ni", "1a", 0, 0, 0], ["Al", "1b", 0.5, 0.5, 0.5]], "relaxed_in": "r²SCAN", "starting_structure": "a calculated one from the Materials Project"}, "ground_state": {"method": "r²SCAN", "program": "our DFT code", "energy_above_hull_meV_per_atom": 0, "magnetic_order": "none"}, "notes_on_the_results": {"notes": ["Within 1.5 eV of the Fermi level the density of states, per eV and atom and averaged over about 0.1 eV, is highest (1.02) at −0.60 eV. It stays above half of that from −0.78 to −0.23 eV. Within 1.5 eV of the Fermi level it is lowest (0.14) at the upper end of that range.", "The remaining notes are on the crystal's structure and ground state.", "The crystal's relaxation began in space group P4/mmm with 2 atoms in the primitive cell, and ended within 0.03 Å of the higher symmetry of space group Pm-3m.", "Learned potentials relaxed some other structures of this formula and put them higher, and DFT didn't calculate them, so one may still be lower."]}, "run_times": {"this_property": ["Our DFT code, r²SCAN single point with density of states (2 atoms, 12×12×12 k-mesh, 23×23×23 k-mesh for the density of states): 7 s on 4 vCPUs (AMD EPYC)."]}}